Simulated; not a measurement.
{"formula": "Ge4Se3S", "space_group": "P-1", "property": "band gap's change with temperature", "method": {"name": "the non-adiabatic theory of Allen, Heine and Cardona, with r²SCAN's electrons and harmonic phonons from displaced atoms in a supercell", "program": "VASP 6.6.1, with our DFT code for the Born charges, the electronic permittivity and the expansion's effect on the gap; UPET 0.3.1 for the learned potentials; phonopy 4.13.0 to test the phonons; and our own scripts for the force constants, the longest polar waves, Fröhlich's estimate and the expansion", "known_error": "In our tests on tetrahedral group IV, III–V and II–VI semiconductors, 12 slopes near 300 K were typically 12% off measurement, mostly too gentle, and 15 zero-point shifts 40% off (most against the values in Miglio et al., arXiv:2011.12765), mostly too large in size, but other crystals may err far more: in LiH the method missed nearly all of the gap's measured fall from 0 to 300 K."}, "notes": ["Each shift, and each change of the cell, is from the static crystal, whose atoms are at rest. A band edge's shift is positive upward in energy. The edges' wave vectors are the ground state's, and a real or warm crystal may order its valleys otherwise. Excitons, spin–orbit coupling and the phonons' anharmonicity are left out.", "The thermal expansion is by the quasi-harmonic approximation to first order, in the learned potential PET-OMAD, on a structure that the potential relaxed and DFT didn't. Its strains are put on the cell that is given, and DFT gives their effect on the gap.", "That expansion may be far off, as the learned potential that gives it has no dispersion, which layers, chains and molecules need.", "The phonons were calculated in one supercell, of 64 atoms and with one wave vector for its electrons, and interpolated to a mesh of 12×12×8, with a correction for longer polar waves.", "The vibrations are calculated without rVV10, in the cell that was relaxed with it.", "In our tests on layered HfS₂ and MoSe₂, the gap's fall from 0 to 300 K at a fixed lattice was a fifth and a half of the measured one (PMC9502516 and PMC8978178), and the expansion made both misses larger.", "Fröhlich's binding, αħω, is what the field of the polar phonons alone would give a carrier at its band edge, and is only for comparison. Its mass is the square of the mean of √m over directions and over the edge's bands, a polar phonon's energy from the edge.", "The remaining notes are on the crystal's structure and ground state.", "The gap in r²SCAN+rVV10 is typically 20 to 30% too narrow, by our tests."], "caution": "Some of these results are doubtful; see the notes after them.", "values": {"slope_at_300_K_meV_per_K": null, "zero_point_shift_meV": null, "shift_at_300_K_meV": null, "change_from_0_to_300_K_meV": null, "band_gap_at_300_K_in_r²SCAN+rVV10_eV": null, "by_vibrations_at_a_fixed_lattice": {"slope_at_300_K_meV_per_K": -0.21, "zero_point_shift_meV": -51, "shift_at_300_K_meV": -90}, "valence_edge_at_a_fixed_lattice": {"at": "Γ", "slope_at_300_K_meV_per_K": 0.07, "zero_point_shift_meV": 25, "shift_at_300_K_meV": 35}, "conduction_edge_at_a_fixed_lattice": {"at": "Γ", "slope_at_300_K_meV_per_K": -0.14, "zero_point_shift_meV": -25, "shift_at_300_K_meV": -56}, "frohlich_coupling": {"hole": 0.7, "electron": 0.43}, "frohlich_binding_meV": {"hole": 20, "electron": 12}, "frohlich_mass_m_e": {"hole": 1.2, "electron": 0.45}, "mean_electronic_permittivity": 12.3, "mean_static_permittivity": 18.9, "mean_polar_phonon_meV": 28, "mean_phonon_meV": 18, "rms_displacement_along_one_axis_pm": {"S": {"0 K": 5.6, "300 K": 11.9}, "Ge": {"0 K": 4.9, "300 K": 12.2}, "Se": {"0 K": 4.6, "300 K": 11.4}}}, "structure": {"cell": {"a": 5.877, "b": 5.877, "c": 11.481, "alpha": 101.78, "beta": 102.24, "gamma": 100.62}, "sites": [["Ge", "2i", 0.1279, 0.2457, 0.1247], ["Ge", "2i", 0.2415, 0.6162, 0.6207], ["Ge", "2i", 0.244, 0.8698, 0.3799], ["Ge", "2i", 0.3624, 0.255, 0.8678], ["Se", "2i", 0.2074, 0.6968, 0.1511], ["Se", "2i", 0.2975, 0.8065, 0.8499], ["Se", "2i", 0.3034, 0.2988, 0.3547], ["S", "2i", 0.1889, 0.2113, 0.6501]], "relaxed_in": "r²SCAN+rVV10", "starting_structure": "an ordered model of a disordered alloy, made by putting other elements into a structure from the Materials Project or the Crystallography Open Database and relaxing it with the learned potential PET-OMat"}, "ground_state": {"method": "r²SCAN+rVV10", "program": "our DFT code", "energy_above_hull_meV_per_atom": 31, "band_gap_eV": 1.11, "magnetic_order": "none"}, "notes_on_the_results": {"notes": ["The expansion changes the volume by +0.28% at 0 K and +1.47% at 300 K, by which temperature it has changed a by +0.37%, b by +0.35% and c by +0.53%.", "That would move the gap by +16 meV at 0 K and +59 meV at 300 K, with a slope of +0.182 meV/K.", "With that expansion the gap's shifts at 0 and 300 K would be −35 and −31 meV, with a slope of −0.029 meV/K. Those totals are too unsure to be among the values, and the shifts at a fixed lattice aren't those of a real crystal.", "Halving that mesh moves the shifts at 0 and 300 K by 7 and 3 meV, and the slope by 0.05 meV/K.", "In VASP's runs for the vibrations, the gap between the wave vectors of the ground state's edges is 1.13 eV before any shift.", "The modes that slide and bend the layers are therefore rough, and so is the slope, which they feed."]}, "run_times": {"this_property": ["Our DFT code, r²SCAN single point (16 atoms, 84 k-points): 12 s on 16 vCPUs (AMD EPYC).", "Our DFT code, r²SCAN DFPT permittivity and Born charges with their ground state (16 atoms, 84 k-points, 216-point k-mesh for the density and further k-points of its own for the field's response): 14 s on one H100 GPU.", "The learned potential PET-OMAD, relaxation, and quasi-harmonic phonons in supercells (16-atom unit cell): 1.9 min on 16 vCPUs (AMD EPYC).", "Our DFT code, r²SCAN+rVV10 single point, 4 runs (16 atoms, 140 k-points): 12 to 19 s each on 16 vCPUs (AMD EPYC), summing to 62 s.", "Our DFT code, r²SCAN+rVV10 single point with band energies, 10 runs (16 atoms, 32 k-points): from 5 s (bands at 15 k-points) to 14 s (bands at 61 k-points) on 16 vCPUs (AMD EPYC), summing to 1.7 min."]}}